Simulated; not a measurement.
{"formula": "BeTe", "space_group": "F-43m", "property": "the elastic constants, and the bulk, shear and Young's moduli", "method": {"name": "small strains, starting from the crystal as relaxed in r²SCAN+D4", "program": "our DFT code", "run_in": "r²SCAN+D4", "as_run": ["Our DFT code strained the relaxed crystal, in r²SCAN+D4."], "in_general": "The cell is strained slightly along each independent direction, its atoms are relaxed, and the elastic constants are read from the stresses, in the ground state's own method and magnetic order. The moduli are Hill's means for a dense polycrystal at 0 K. They say how a perfect crystal gives at first, and nothing of when it yields or breaks. Our DFT code, VASP or ABINIT gives the forces and stresses, and our own scripts fit the constants to them. Outside our DFT code they also relax the atoms, and they correct VASP's stress for its cutoff."}, "notes": ["Our DFT code strained the relaxed crystal, in r²SCAN+D4."], "structure": {"cell": {"a": 5.636}, "sites": [["Be", "4a", 0, 0, 0], ["Te", "4c", 0.25, 0.25, 0.25]], "relaxed_in": "r²SCAN+D4", "starting_structure": "a calculated one from the Materials Project"}, "values": {"bulk_modulus_in_GPa": 61, "shear_modulus_in_GPa": 43, "Young's_modulus_in_GPa": 105}, "notes_on_the_results": {"notes": ["Elastic constants in GPa (atoms relaxed under strains of about 1%): C₁₁ = 103, C₁₂ = 39.4, C₄₄ = 53.4.", "A polycrystal, by Hill's mean: bulk modulus 60.6 GPa, shear modulus 43.4 GPa, Young's modulus 105 GPa, Poisson's ratio 0.21.", "A scan of these strained cells with the program dftd4 found no sharp step in D4."]}, "run_times": {"this_calculation": ["Our DFT code, r²SCAN+D4 relaxation in a fixed cell for the elastic constants, 3 runs (2 atoms, 432 k-points): from 2 s (1 step) to 10 s (3 steps) on 4 vCPUs, summing to 22 s.", "dftd4, D4 dispersion coefficients under strain (2 atoms): 1 s on 4 vCPUs (AMD EPYC).", "Together these used 92 vCPU-seconds."]}}